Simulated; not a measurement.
{"formula": "Rh4Pd2Sn2B", "space_group": "I4/mmm", "property": "orbital make-up of the electronic states", "method": {"name": "r²SCAN, with Löwdin's projections of the states", "program": "our DFT code", "known_error": "In our tests on 61 crystals, our DFT code and VASP agreed within 0.05 eV on a centre and 1 point on a share nine times in ten, but another choice of orbitals often changes a share by 10 to 60% of itself, and typically moves a centre by 0.1 eV, or by 0.3 for an early metal's d and 0.7 for a metal's p."}, "notes": ["Our DFT code projects the states on free atoms' orbitals, made orthogonal by Löwdin's method, and our own script averages over energy, so counts and shares are approximate.", "A shell's centre is the mean energy of the middle 80% of its filled states, over all its element's atoms, and its marks are the means around their 10% and 90% points. Its count includes its share of the bonds, so a formally empty shell has one too.", "Energies are from the Fermi level, and states are counted down to −12 eV, or −17 for Sn 5s, Sn 5p and B 2p. A shell may have gaps between its marks, so its centre is a mean and needn't be a level. Weight in a distant band can pull a mark far out, and the centre too.", "Densities of states are of both spins, and are converged to about 5%, except beside narrow peaks and in dips. Those at the Fermi level are averaged over about 0.1 eV, so beside a steep edge they take in its tail.", "The rest of the states lies in shells that aren't named, such as most elements' outer s, or in no orbital, as between the atoms. Most metals' empty p shells aren't projected on, so their neighbours' counts and shares take in part of that weight.", "These states are calculated without spin–orbit coupling, which would split Sn 5p."], "structure": {"cell": {"a": 5.74, "c": 7.977}, "sites": [["Rh", "8h", 0.2522, 0.2522, 0], ["Pd", "4e", 0, 0, 0.2607], ["Sn", "4d", 0, 0.5, 0.25], ["B", "2a", 0, 0, 0]], "relaxed_in": "r²SCAN", "starting_structure": "a calculated one from the Alexandria database"}, "values": {"filled_shells": {"Rh 4d": {"electrons_per_atom": 8.4, "centre_eV": -2.42, "lower_mark_eV": -5.1, "upper_mark_eV": -0.6}, "Pd 4d": {"electrons_per_atom": 9.2, "centre_eV": -3.4, "lower_mark_eV": -5.5, "upper_mark_eV": -1.2}, "Sn 5s": {"electrons_per_atom": 1.4, "centre_eV": -7.92, "lower_mark_eV": -9.5, "upper_mark_eV": -1.7}, "Sn 5p": {"electrons_per_atom": 2.4, "centre_eV": -4.15, "lower_mark_eV": -6.1, "upper_mark_eV": -1.7}, "B 2p": {"electrons_per_atom": 2.3, "centre_eV": -5.12, "lower_mark_eV": -6.7, "upper_mark_eV": -1.9}}, "states_at_the_fermi_level_per_eV_per_atom": 0.73, "mean_states_per_eV_per_atom_in_ranges_from_the_fermi_level": {"−1.5 to 0 eV": 1.16, "−0.3 to 0 eV": 0.86, "0 to 0.3 eV": 0.36, "0 to 1.5 eV": 0.36}, "shares_at_the_fermi_level_percent": {"Rh 4d": 73, "Pd 4d": 23, "Sn 5p": 1, "Sn 5s": 1, "the rest": 2}, "states_at_the_fermi_level_per_eV_per_atom_of_its_element": {"Rh 4d": 1.2, "Pd 4d": 0.76, "Sn 5s": 0.029, "Sn 5p": 0.034, "B 2p": 0.025}}, "ground_state": {"method": "r²SCAN", "program": "our DFT code", "energy_above_hull_meV_per_atom": 37, "magnetic_order": "none"}, "notes_on_the_results": {"notes": ["Within 1.5 eV of the Fermi level the density of states, per eV and atom and averaged over about 0.1 eV, is highest (1.76) at −1.45 eV. Within 1.5 eV of the Fermi level it is lowest (0.17) at +0.35 eV."]}, "run_times": {"this_property": ["Our DFT code, r²SCAN single point with density of states (9 atoms, 9×9×9 k-mesh, 16×16×16 k-mesh for the density of states): 23 s on 16 vCPUs (AMD EPYC)."]}}